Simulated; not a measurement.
{"formula": "BaWO4", "space_group": "I4_1/a", "property": "the electronic and static permittivities, Born charges and optical vibrations at Γ", "method": {"name": "the dielectric response, starting from the crystal as relaxed in PBE0", "program": "our DFT code", "run_in": "PBE0", "as_run": ["Our DFT code calculated the response to a field and the vibrations at Γ by perturbation theory in PBE0, for the relaxed crystal. The force constants come from a coarser k-mesh than usual, and are corrected by the change that r²SCAN shows between the two."], "by_quantity": ["birefringence: PBE0, of the electrons alone, at long wavelengths; in size", "refractive index: PBE0, of the electrons alone, at long wavelengths"], "in_general": "Perturbation theory gives the electronic permittivity and, except in most magnets, the Born charges. Where it can't take the ground state's functional, another stands in. Harmonic vibrations give the ions' part. Against measurements, r²SCAN's electronic permittivity was typically 5% off (HSE06's 2%), at worst 31% high or 66% low, and the top frequency 3%. Across 120 crystals, r²SCAN's static permittivity was typically 4% off below 20, and 21% above. Our DFT code gives the electrons' response and force constants. A repeat uses VASP. Our own scripts take slopes where runs give only forces or Berry phases, impose symmetry and sum rules, find the modes, and apply Gonze and Lee's formulas."}, "notes": ["Our DFT code calculated the response to a field and the vibrations at Γ by perturbation theory in PBE0, for the relaxed crystal. The force constants come from a coarser k-mesh than usual, and are corrected by the change that r²SCAN shows between the two."], "values": {"electronic_permittivity": 3.12, "static_permittivity": 8.9, "refractive_index": 1.767, "birefringence": 0.002, "lowest_optical_vibration_at_Γ_in_cm⁻¹": 64, "highest_vibration_at_Γ_without_the_longitudinal_shift_in_cm⁻¹": 959, "highest_vibration_at_Γ_with_the_longitudinal_shift_in_cm⁻¹": 959}, "structure": {"origin_choice": 2, "cell": {"a": 5.654, "c": 12.707}, "sites": [["Ba", "4a", 0, 0.25, 0.125], ["W", "4b", 0, 0.25, 0.625], ["O", "16f", 0.1233, 0.0203, 0.703]], "relaxed_in": "PBE0", "starting_structure": "a calculated one from the Materials Project"}, "notes_on_the_results": {"notes": ["Electronic permittivity ε∞, with the ions held: 3.12 in the plane of a and b and 3.12 along c, with a mean of 3.12. Well below the gap and above the vibrations, the mean gives a refractive index of 1.767, and the birefringence is 0.002, with the lower index for a field along c.", "Born charges in e, as means over directions: Ba +2.97, W +4.16, O −1.78 (principal values −3.28, −1.16 and −0.91).", "Static permittivity, with the ions free and the cell held: 9.43 in the plane of a and b and 7.97 along c, with a mean of 8.94. Of the 5.82 that the ions add to the mean, 3.10 comes from the vibration at 104 cm⁻¹ (kinetic energy 52% Ba, 31% O and 17% W), 1.06 from that at 108 cm⁻¹ (64% Ba and 30% W) and 0.49 from that at 821 cm⁻¹ (87% O and 13% W). The polar vibrations' mean frequency, weighted by what each adds and taken over inverse squares, is 120 cm⁻¹.", "Optical vibrations at Γ, without the longitudinal shift, run from 64 to 959 cm⁻¹, and number 33. The lowest one's kinetic energy is 73% W, 16% O and 11% Ba, and the highest one's 100% O. With the field that a long polar wave brings, the polar vibrations reach 917 cm⁻¹ at most, so the highest frequency is still the 959 of one that isn't polar."]}, "run_times": {"this_calculation": ["Our DFT code, PBE0 DFPT Γ-point phonons with their ground state (12 atoms, 3×3×3 k-mesh): 6.4 min on 16 vCPUs (AMD EPYC).", "Our DFT code, r²SCAN DFPT Γ-point phonons with their ground state, 2 runs (12 atoms): 36 s (3×3×3 k-mesh) and 83 s (4×4×4 k-mesh) on 16 vCPUs (AMD EPYC).", "Our DFT code, PBE0 single point (12 atoms, 16 k-points): 20 s on 16 vCPUs (Intel Xeon).", "Our DFT code, PBE0 DFPT permittivity and Born charges with their ground state (12 atoms, 16 k-points): 91 s on 16 vCPUs (Intel Xeon).", "Together these used 2.7 vCPU-hours."]}}